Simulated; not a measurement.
{"formula": "NbCo2Cu", "space_group": "P4/mmm", "property": "electric field gradients and quadrupole couplings", "method": {"name": "r²SCAN", "program": "dft", "known_error": "In our tests on 74 crystals, none a known magnet or with a U, 83 quadrupole couplings lay typically 10% from the measured ones, but small ones can be far off, and in four salts with nearly degenerate d orbitals Fe's Mössbauer splittings were mostly 1.6 to 3 times too large."}, "notes": ["The gradients are for atoms at rest. Vzz is the tensor's principal value of largest size. A coupling is the size of eQVzz/h, for the isotope's tabulated quadrupole moment Q (Stone, IAEA, INDC(NDS)-0833, 2021).", "The gradients are those of the magnetic state, whose order, uneven filling of the orbitals or slight distortion can give a site a gradient or an asymmetry that the structure's symmetry forbids. Where it makes a site's atoms differ, the largest is given. An NQR line leaves out the hyperfine field of that order, which would split it.", "The remaining notes are on the crystal's structure and ground state.", "r²SCAN puts the magnetic metals Cr, Fe and Co too low in energy beside many of their compounds, so one that has been made can seem unstable, most of all where that element is among its competing phases.", "r²SCAN can give a metal moments that are too large, or that the real one lacks, and can choose the wrong order."], "caution": "Some of these results are doubtful; see the notes after them.", "structure": {"cell": {"a": 3.828, "c": 3.344}, "sites": [["Nb", "1a", 0, 0, 0], ["Co", "2e", 0, 0.5, 0.5], ["Cu", "1c", 0.5, 0.5, 0]], "relaxed_in": "r²SCAN", "starting_structure": "a calculated one from the Alexandria database"}, "values": {"sites": {"Nb": {"Vzz_1e21_V_per_m2": 1.49, "asymmetry": 0.0, "isotope": "93Nb", "quadrupole_coupling_size_MHz": 11.6, "highest_NQR_line_MHz": 1.93}, "Co": {"Vzz_1e21_V_per_m2": -2.71, "asymmetry": 0.08, "isotope": "59Co", "quadrupole_coupling_size_MHz": 27.5, "highest_NQR_line_MHz": 5.89}, "Cu": {"Vzz_1e21_V_per_m2": -0.02}}}, "ground_state": {"method": "r²SCAN", "program": "dft", "energy_above_hull_meV_per_atom": 112, "magnetic_order": "antiferromagnetic"}, "notes_on_the_results": {"notes": ["By Löwdin's projections, Cu's d orbitals hold 9.65 electrons, and dxy + dx²−y² − (dxz + dyz)/2 − dz² is −0.04, with z along the axis of Vzz. These counts move charge from anions to cations, so they compare only between sites with like neighbours, and to about 0.03 electron. A positive imbalance makes Vzz more positive, but uneven p orbitals, which aren't counted, often outweigh it.", "At Nb and Co, a coarser mesh of k-points may change the gradient by up to a quarter, or by 0.04 × 10²¹ V/m² where it is small.", "At Cu the asymmetry comes out as 0.00, with Vzz along c, and 63Cu's coupling and highest NQR line as 0.128 and 0.064 MHz. Only Vzz is given as a value, and it shows only that the gradient is near zero, since in a metal so small a one may be mostly the k-mesh's noise."]}, "run_times": {"this_property": ["r²SCAN single point with electric field gradients, 2 runs (8 atoms, spin-polarised): 40 s (1,960 k-points) and 75 s (3,872 k-points) on 16 vCPUs (AMD EPYC).", "r²SCAN single point (8 atoms, 2,250 k-points, spin-polarised): 52 s on 16 vCPUs (AMD EPYC).", "Together these used 45 vCPU-minutes."]}}